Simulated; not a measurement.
{"formula": "LaCuO3", "space_group": "P4/mbm", "property": "band gap", "method": {"name": "HSE06, without phonons or spin–orbit coupling", "program": "dft", "known_error": "In our tests on nine magnetic oxides of copper, HSE06's gap was always wider than the measured one, by 1.4 eV on average."}, "notes": ["Whether the gap is direct is judged in the zone of the magnetic cell, which is twice as large as the crystal's primitive cell and folds its bands.", "HSE06 can hold up moments and open a false gap in a compound of more than divalent copper that is really a metal.", "The remaining notes are on the crystal's structure and ground state.", "r²SCAN can choose the wrong magnetic order, or give one to a crystal that really has none."], "values": {"band_gap_eV": 1.67, "gap_type": "indirect", "least_direct_gap_eV": 2.27, "sizes_of_the_largest_moments_within_atomic_spheres_μB": {"Cu": 0.98}}, "structure": {"cell": {"a": 5.417, "c": 3.891}, "sites": [["La", "2c", 0, 0.5, 0.5], ["Cu", "2a", 0, 0, 0], ["O", "2b", 0, 0, 0.5], ["O", "4g", 0.217, 0.717, 0]], "relaxed_in": "r²SCAN", "starting_structure": "a calculated one from the Alexandria database"}, "ground_state": {"method": "r²SCAN", "program": "dft", "energy_above_hull_meV_per_atom": 14, "band_gap_eV": 0.29, "magnetic_order": "antiferromagnetic"}, "notes_on_the_results": {"notes": ["The remaining notes are on the crystal's structure and ground state.", "The crystal lies 14 meV per atom above another structure of this formula, a measured one (COD 1551940) in space group R-3c."]}, "run_times": {"this_property": ["HSE06 single point with band energies, 2 runs (20 atoms, 32 k-points, spin-polarised): 28 s (bands at 3 k-points) and 34 s (bands at 6 k-points) on 16 vCPUs (AMD EPYC)."]}}